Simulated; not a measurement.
{"formula": "U4C2N", "space_group": "R-3m", "property": "Bader charges", "method": {"name": "r²SCAN, with Bader's analysis of the density", "program": "our DFT code", "known_error": "In our tests on over 100 crystals, our DFT code's and VASP's mean charges of an element differed by 0.01 e in the median, and by about 0.3 e at most, in perchlorates, where our DFT code's match a calculation with all the electrons."}, "notes": ["Sites are numbered by element in the order of the structure's list, and are given only where an element's atoms differ by 0.05 e or more.", "A Bader charge is not an oxidation state: in a salt it's usually smaller, and in an alloy it also counts how the atoms share the space.", "Our own script averages the atoms' charges, and gives any maximum of the density on a bond between two like atoms of a non-metal or metalloid to those atoms.", "Electrons between the atoms, as in an electride, count as an atom's unless the density has a maximum there.", "The values leave out spin–orbit coupling.", "The remaining notes are on the crystal's structure and ground state.", "A partly filled 5f shell has several states in r²SCAN, and a calculation can end in one that is up to 0.1 eV per atom above the lowest, with another gap and another ranking of the magnetic orders. In our tests, r²SCAN's volumes for metals with moments on uranium ran from 4% too small to 7% too large.", "DFT can miss strong correlation in the 5f bands of uranium, so the real states at the Fermi level may be quite different.", "r²SCAN can give a metal moments that are too large, or that the real one lacks, and can choose the wrong order."], "caution": "The crystal's structure or ground state is in some doubt; see the notes after the results.", "values": {"mean_charges_e": {"U": 1.33, "C": -1.79, "N": -1.74}, "charges_of_unlike_sites_e": {"U1": 0.86, "U2": 1.8}, "mean_basin_volumes_Å3": {"U": 17.9, "C": 13.0, "N": 12.0}}, "structure": {"cell": {"a": 3.475, "c": 31.436}, "sites": [["U", "6c", 0, 0, 0.1406], ["U", "6c", 0, 0, 0.2872], ["C", "6c", 0, 0, 0.4274], ["N", "3a", 0, 0, 0]], "relaxed_in": "r²SCAN", "starting_structure": "a calculated one from the Alexandria database"}, "ground_state": {"method": "r²SCAN", "program": "our DFT code", "energy_above_hull_meV_per_atom": 11, "magnetic_order": "antiferromagnetic"}, "notes_on_the_results": {"notes": ["The remaining notes are on the crystal's structure and ground state.", "The ground state's moments on uranium are the spins alone, without the orbital moments that spin–orbit coupling brings. The real moments on uranium, and their order, may be quite different, and in many such metals they vanish."]}, "run_times": {"this_property": ["Our DFT code, r²SCAN single point with Bader charges (7 atoms, 784 k-points, spin-polarised): 4.0 min on 4 vCPUs (Intel Xeon)."]}}